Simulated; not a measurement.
{"formula": "Ba21Si2O5", "space_group": "Fd-3m", "property": "Bader charges", "method": {"name": "r²SCAN, with Bader's analysis of the density", "program": "our DFT code", "known_error": "In our tests on over 100 crystals, our DFT code's and VASP's mean charges of an element differed by 0.01 e in the median, and by about 0.3 e at most, in perchlorates, where our DFT code's match a calculation with all the electrons."}, "notes": ["Sites are numbered by element in the order of the structure's list, and are given only where an element's atoms differ by 0.05 e or more.", "A range is over the atoms of one site, which the magnetic order or its distortion makes unlike.", "A Bader charge is not an oxidation state: in a salt it's usually smaller, and in an alloy it also counts how the atoms share the space.", "Our own script averages the atoms' charges, and gives any maximum of the density on a bond between two like atoms of a non-metal or metalloid to those atoms.", "Electrons between the atoms, as in an electride, count as an atom's unless the density has a maximum there."], "caution": "The crystal's structure or ground state is in some doubt; see the notes after the results.", "values": {"mean_charges_e": {"Ba": 0.68, "Si": -2.23, "O": -1.48}, "charges_of_unlike_sites_e": {"Ba1": 0.5, "Ba2": {"from": 0.37, "to": 0.52}, "Ba3": 1.12, "Ba4": {"from": 0.47, "to": 0.56}}, "mean_basin_volumes_Å3": {"Ba": 44.9, "Si": 53.9, "O": 16.4}, "electrons_outside_the_atoms_per_formula_unit": 2.37}, "structure": {"origin_choice": 2, "cell": {"a": 21.184}, "sites": [["Ba", "8a", 0.125, 0.125, 0.125], ["Ba", "16c", 0, 0, 0], ["Ba", "48f", 0.4996, 0.125, 0.125], ["Ba", "96g", 0.0498, 0.0498, 0.3306], ["Si", "16d", 0.5, 0.5, 0.5], ["O", "8b", 0.375, 0.375, 0.375], ["O", "32e", 0.2836, 0.2836, 0.2836]], "relaxed_in": "r²SCAN", "starting_structure": "a calculated one from the Open Quantum Materials Database"}, "ground_state": {"method": "r²SCAN", "program": "our DFT code", "energy_above_hull_meV_per_atom": 40, "magnetic_order": "antiferromagnetic"}, "notes_on_the_results": {"notes": ["The density has maxima away from the nuclei, whose 2.37 electrons per formula unit belong to no atom.", "The basins leave out 5% of the cell, where the density is under 0.001 electrons per bohr³ or belongs to no atom.", "The remaining notes are on the crystal's structure and ground state.", "Only some starts reach its moments, and DFT often gives such a metal moments that the real one lacks, so this one's may not be real.", "In its magnetic order, a distortion shifts atoms by up to 0.05 Å, which is averaged out in the structure that is given."]}, "run_times": {"this_property": ["Our DFT code, r²SCAN single point with Bader charges, with its SCF unconverged (112 atoms, 24 k-points, spin-polarised): 87 min on 32 vCPUs (Intel Xeon).", "Our DFT code, r²SCAN single point with Bader charges (112 atoms, 24 k-points, spin-polarised): 2.7 h on 32 vCPUs (Intel Xeon).", "Together these used 132 vCPU-hours."]}}